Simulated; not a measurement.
{"material": "TaNi₂Ga on SiGe(001)", "family": "metallic compounds on silicon and germanium", "design": {"semiconductor": "SiGe", "face": "(001)", "contact": "TaNi2Ga"}, "name": "TaNi₂Ga on SiGe(001)", "semiconductor": "SiGe", "semiconductor_face": "(001)", "contact": "TaNi2Ga", "contact_structure": "relaxed from COD 1522471", "contact_space_group": "Fm-3m", "spin": "none, so any magnetic order is left out", "terminating_element": null, "segregated_element": null, "method": "Periodic cells of alternating semiconductor and contact, each with two interfaces and its own orientation of the contact, which takes the strain. The learned potential PET-MAD chose each cell's endings and arrangement. Our DFT code then relaxed all but the semiconductor's middle in r²SCAN (PAW, 480 eV). A barrier joins r²SCAN's Fermi level to the bulk's HSE06 band edges through the electrostatic potential in that middle, with spin–orbit coupling in the valence edge. It and the interface energy are means of the cell's two interfaces. The interface energy is against the bulk semiconductor and the strained contact, whose strain energy is the learned potential's, at the chemical potentials given, which are in the middle of any range that is left free, and against the pure element for any added atoms. That with no reservoir has each cell at the potentials that favour it least, of those that the two crystals allow. A relaxation has settled once its forces are under 0.12 eV/Å and the next step promises under 0.03 eV, or once they are under 0.35 eV/Å and two steps have gained under 0.03 eV.", "check_against_measurements": {"summary": "This method failed its comparison with measurements on such contacts. Against published barriers of 12 compound contacts on Si and Ge, half of them sputtered nitrides and most with one reading, it was 0.30 eV off (root mean square). The difference between two contacts was 0.36 eV off, which is worse than the 0.26 eV of predicting none, and had the right sign in only 7 of 18 pairs that differ by 0.2 eV or more. Three of the nitrides, including the worst miss, had an amorphous layer at the interface, which the calculation lacks, but it fails without them too. SiGe and interface energies are unchecked. So these values are this method's, and aren't known to be a real contact's.", "properties": {}}, "notes": ["every interface is clean and at 0 K; the search lets the outer 3 to 4 Å of each crystal mix, which for a reactive metal can take up most or all of the contact, as that may be only 11 Å thick", "the search is short and can miss the lowest arrangement, and the barriers have no image lowering or band bending", "the k-mesh is shifted to leave out the zone's centre, so states at a band's very edge aren't sampled; a negative barrier means that the Fermi level lies in the band, and its size is rough", "VASP supplied the band edges' small steps from the k-mesh to the true extrema, and the spin–orbit shift", "SiGe is an ordered crystal, which stands for the alloy with equal parts"], "caution": "Some of these results are doubtful; see the notes after them.", "electron_barrier_eV": 0.69, "hole_barrier_eV": 0.34, "hse06_band_gap_eV": 1.03, "interface_energy_J_per_m2": 0.35, "interface_energy_with_no_reservoir_J_per_m2": 1.06, "values_are": "means over the cells", "cells_without_a_result": 0, "barrier_standard_error_eV": 0.1, "barrier_standard_error_is": "from the 0.14 eV by which such a contact's cells usually scatter", "chemical_potentials_against_the_elements_eV": {"Si": 0.01, "Ge": 0.01, "Ta": -0.49, "Ni": -0.24, "Ga": -0.49}, "cells": [{"contact_face": "(100)", "contact_strains_percent": [-6.4, -6.4], "area_angstrom2": 61.5, "formula": "Ga16Ge36Ni43Si41Ta16", "electron_barrier_eV": 0.64, "hole_barrier_eV": 0.4, "interface_energy_J_per_m2": 0.26, "k_mesh": [4, 4, 1], "largest_force_eV_per_angstrom": 0.052, "relaxation_settled": true, "thickest_mixed_layer_angstrom": 1.9, "contact_atoms": 75, "contact_atoms_over_3.6_angstrom_from_the_semiconductors": 47, "structure_from_the_learned_potential": {"lattice_angstrom": [[7.841, 0.0, 0.0], [0.0, 7.841, 0.0], [3.919, 3.664, 41.043]], "species": ["Ni", "Ni", "Ni", "Ni", "Ni", "Ni", "Ni", "Ni", "Ga", "Ga", "Ga", "Ga", "Ta", "Ta", "Ta", "Ta", "Ni", "Ni", "Ni", "Ni", "Ni", "Ni", "Ni", "Ni", "Ni", "Si", "Si", "Si", "Si", "Ni", "Ge", "Ge", "Ge", "Ge", "Si", "Si", "Si", "Si", "Ge", "Ge", "Ge", "Ge", "Si", "Si", "Si", "Si", "Ge", "Ge", "Ge", "Ge", "Si", "Si", "Si", "Si", "Ge", "Ge", "Ge", "Ge", "Si", "Si", "Si", "Si", "Ge", "Ge", "Ge", "Ge", "Si", "Si", "Si", "Si", "Ge", "Ge", "Ge", "Ge", "Si", "Si", "Si", "Si", "Ge", "Ge", "Ge", "Ge", "Si", "Si", "Si", "Si", "Ge", "Ge", "Ge", "Ge", "Si", "Si", "Ge", "Si", "Si", "Ge", "Ge", "Ge", "Ni", "Si", "Si", "Si", "Si", "Ni", "Ni", "Ni", "Ni", "Si", "Ni", "Ni", "Ni", "Ni", "Ta", "Ta", "Ta", "Ta", "Ga", "Ga", "Ga", "Ga", "Ni", "Ni", "Ni", "Ni", "Ni", "Ni", "Ni", "Ni", "Ta", "Ta", "Ta", "Ta", "Ga", "Ga", "Ga", "Ga", "Ni", "Ni", "Ni", "Ni", "Ni", "Ni", "Ni", "Ni", "Ta", "Ta", "Ta", "Ta", "Ga", "Ga", "Ga", "Ga"], "cartesian_positions_angstrom": [[5.902, 7.827, -16.604], [5.878, 3.982, -16.598], [0.074, 1.983, -16.546], [3.85, 2.001, -16.536], [0.042, 5.911, -16.459], [3.886, 5.898, -16.446], [1.955, 7.85, -16.402], [1.962, 3.965, -16.401], [5.883, 1.976, -15.279], [5.888, 5.912, -15.061], [1.962, 1.989, -14.909], [1.96, 5.902, -14.828], [7.742, 0.093, -14.728], [4.026, 0.089, -14.734], [7.722, 3.872, -14.718], [4.044, 3.877, -14.713], [1.962, 4.043, -13.238], [1.964, 7.753, -13.217], [5.881, 7.191, -13.025], [5.889, 2.032, -12.978], [5.881, 4.665, -12.998], [3.662, 5.897, -12.949], [0.262, 5.896, -12.953], [0.672, 1.976, -12.854], [3.26, 1.976, -12.859], [7.743, 0.084, -11.978], [7.709, 3.863, -11.974], [4.054, 3.864, -11.97], [4.021, 0.085, -11.978], [5.883, 0.482, -10.714], [0.027, 5.891, -10.485], [3.896, 5.893, -10.484], [3.889, 2.026, -10.388], [0.036, 2.026, -10.389], [5.883, 5.952, -9.128], [1.96, 5.876, -9.059], [5.883, 2.001, -8.986], [1.962, 1.94, -8.984], [5.882, 4.006, -7.656], [5.882, 7.85, -7.622], [1.962, 3.928, -7.635], [1.961, 7.81, -7.627], [3.926, 3.928, -6.25], [3.92, -0.004, -6.238], [-0.004, 3.928, -6.25], [0.001, -0.004, -6.238], [3.921, 5.881, -4.852], [3.921, 1.96, -4.852], [0.0, 5.881, -4.852], [0.0, 1.96, -4.852], [5.881, 1.96, -3.465], [5.881, 5.881, -3.465], [1.96, 1.96, -3.465], [1.96, 5.881, -3.465], [5.881, 3.921, -2.079], [5.881, 0.0, -2.079], [1.96, 3.921, -2.079], [1.96, 0.0, -2.079], [0.0, 0.0, -0.693], [0.0, 3.921, -0.693], [3.921, 0.0, -0.693], [3.921, 3.921, -0.693], [0.0, 1.96, 0.693], [0.0, 5.881, 0.693], [3.921, 1.96, 0.693], [3.921, 5.881, 0.693], [1.96, 5.881, 2.079], [1.96, 1.96, 2.079], [5.881, 5.881, 2.079], [5.881, 1.96, 2.079], [1.96, 0.0, 3.465], [1.96, 3.921, 3.465], [5.881, 0.0, 3.465], [5.881, 3.921, 3.465], [3.921, 3.921, 4.852], [3.921, 0.0, 4.852], [7.841, 3.921, 4.852], [7.841, 0.0, 4.852], [3.921, 5.884, 6.234], [3.92, 1.961, 6.249], [7.842, 5.884, 6.241], [7.841, 1.948, 6.249], [5.875, 5.875, 7.625], [1.965, 5.877, 7.625], [5.881, 1.946, 7.647], [1.957, 1.947, 7.648], [5.888, 3.924, 9.011], [1.955, 3.926, 9.011], [2.001, 7.816, 9.048], [5.839, 7.814, 9.048], [-0.001, 0.151, 10.347], [3.921, 3.832, 10.346], [-0.001, 4.125, 10.494], [3.92, 7.739, 10.524], [0.003, 2.055, 11.721], [3.923, 1.928, 11.767], [3.915, 5.678, 11.801], [7.835, 6.791, 12.399], [7.832, 4.154, 12.847], [5.991, 1.871, 13.22], [1.846, 1.862, 13.224], [1.882, 5.469, 13.29], [5.941, 5.474, 13.292], [3.917, 2.157, 14.156], [6.372, 7.6, 14.178], [1.462, 7.593, 14.177], [3.911, 5.241, 14.242], [3.913, 7.614, 14.592], [7.837, 1.826, 14.672], [1.841, 3.674, 14.724], [5.992, 3.677, 14.726], [7.834, 5.559, 14.887], [5.679, 1.508, 16.078], [2.15, 1.51, 16.082], [5.669, 5.851, 16.142], [2.156, 5.845, 16.145], [3.915, 3.668, 16.187], [7.833, 7.625, 16.254], [7.837, 3.628, 16.326], [3.914, 7.613, 16.989], [5.848, 3.682, 17.741], [1.984, 3.675, 17.75], [7.834, 5.644, 17.757], [7.842, 1.698, 17.81], [3.92, 1.87, 18.024], [3.913, 5.5, 18.042], [1.82, 7.615, 18.043], [6.008, 7.621, 18.05], [7.834, 3.687, 19.443], [7.838, 7.598, 19.634], [3.918, 3.68, 19.634], [3.916, 7.613, 19.675], [5.896, 5.623, 19.557], [5.897, 1.751, 19.569], [1.934, 5.622, 19.56], [1.938, 1.747, 19.58], [7.832, 5.581, 21.205], [7.827, 1.776, 21.222], [3.925, 5.646, 21.246], [3.94, 1.728, 21.279], [1.889, 3.686, 21.205], [1.954, 7.615, 21.25], [5.935, 3.68, 21.221], [5.885, 7.626, 21.266], [5.889, 1.734, 22.931], [5.884, 5.645, 22.879], [1.952, 1.731, 22.863], [1.953, 5.647, 22.847], [3.938, 3.683, 22.881], [3.937, 7.614, 22.906], [7.821, 3.68, 22.94], [7.822, 7.614, 22.886]]}, "structure_relaxed_in_r2scan": {"lattice_angstrom": [[7.841, 0.0, 0.0], [0.0, 7.841, 0.0], [3.911, 3.649, 41.127]], "species": ["Ni", "Ni", "Ni", "Ni", "Ni", "Ni", "Ni", "Ni", "Ga", "Ga", "Ga", "Ga", "Ta", "Ta", "Ta", "Ta", "Ni", "Ni", "Ni", "Ni", "Ni", "Ni", "Ni", "Ni", "Ni", "Si", "Si", "Si", "Si", "Ni", "Ge", "Ge", "Ge", "Ge", "Si", "Si", "Si", "Si", "Ge", "Ge", "Ge", "Ge", "Si", "Si", "Si", "Si", "Ge", "Ge", "Ge", "Ge", "Si", "Si", "Si", "Si", "Ge", "Ge", "Ge", "Ge", "Si", "Si", "Si", "Si", "Ge", "Ge", "Ge", "Ge", "Si", "Si", "Si", "Si", "Ge", "Ge", "Ge", "Ge", "Si", "Si", "Si", "Si", "Ge", "Ge", "Ge", "Ge", "Si", "Si", "Si", "Si", "Ge", "Ge", "Ge", "Ge", "Si", "Si", "Ge", "Si", "Si", "Ge", "Ge", "Ge", "Ni", "Si", "Si", "Si", "Si", "Ni", "Ni", "Ni", "Ni", "Si", "Ni", "Ni", "Ni", "Ni", "Ta", "Ta", "Ta", "Ta", "Ga", "Ga", "Ga", "Ga", "Ni", "Ni", "Ni", "Ni", "Ni", "Ni", "Ni", "Ni", "Ta", "Ta", "Ta", "Ta", "Ga", "Ga", "Ga", "Ga", "Ni", "Ni", "Ni", "Ni", "Ni", "Ni", "Ni", "Ni", "Ta", "Ta", "Ta", "Ta", "Ga", "Ga", "Ga", "Ga"], "cartesian_positions_angstrom": [[5.916, 7.803, -16.65], [5.866, 3.992, -16.655], [0.101, 1.986, -16.579], [3.814, 2.016, -16.571], [0.05, 5.908, -16.477], [3.878, 5.898, -16.458], [1.963, 7.873, -16.438], [1.954, 3.971, -16.418], [5.879, 1.963, -15.365], [5.89, 5.914, -15.087], [1.961, 2.005, -14.923], [1.959, 5.914, -14.856], [7.741, 0.102, -14.758], [4.029, 0.099, -14.764], [7.686, 3.853, -14.727], [4.075, 3.862, -14.722], [1.958, 4.04, -13.31], [1.965, 7.77, -13.247], [5.881, 7.243, -13.075], [5.89, 2.15, -13.065], [5.883, 4.727, -12.991], [3.663, 5.9, -12.946], [0.258, 5.9, -12.949], [0.693, 1.978, -12.837], [3.237, 1.978, -12.841], [7.746, 0.07, -11.986], [7.684, 3.865, -11.996], [4.08, 3.867, -11.995], [4.018, 0.07, -11.986], [5.881, 0.725, -10.877], [0.049, 5.874, -10.498], [3.87, 5.873, -10.496], [3.869, 2.053, -10.41], [0.052, 2.053, -10.409], [5.88, 5.922, -9.147], [1.959, 5.855, -9.043], [5.882, 1.97, -8.968], [1.961, 1.938, -8.974], [5.881, 3.992, -7.673], [5.881, 7.82, -7.627], [1.96, 3.918, -7.619], [1.96, 7.802, -7.625], [3.93, 3.925, -6.248], [3.92, -0.009, -6.236], [-0.009, 3.925, -6.248], [0.0, -0.009, -6.236], [3.921, 5.881, -4.852], [3.921, 1.96, -4.852], [0.0, 5.881, -4.852], [0.0, 1.96, -4.852], [5.881, 1.96, -3.465], [5.881, 5.881, -3.465], [1.96, 1.96, -3.465], [1.96, 5.881, -3.465], [5.881, 3.921, -2.079], [5.881, 0.0, -2.079], [1.96, 3.921, -2.079], [1.96, 0.0, -2.079], [0.0, 0.0, -0.693], [0.0, 3.921, -0.693], [3.921, 0.0, -0.693], [3.921, 3.921, -0.693], [0.0, 1.96, 0.693], [0.0, 5.881, 0.693], [3.921, 1.96, 0.693], [3.921, 5.881, 0.693], [1.96, 5.881, 2.079], [1.96, 1.96, 2.079], [5.881, 5.881, 2.079], [5.881, 1.96, 2.079], [1.96, 0.0, 3.465], [1.96, 3.921, 3.465], [5.881, 0.0, 3.465], [5.881, 3.921, 3.465], [3.921, 3.921, 4.852], [3.921, 0.0, 4.852], [7.841, 3.921, 4.852], [7.841, 0.0, 4.852], [3.918, 5.888, 6.233], [3.918, 1.968, 6.249], [7.839, 5.885, 6.242], [7.839, 1.948, 6.248], [5.874, 5.895, 7.622], [1.962, 5.895, 7.623], [5.881, 1.959, 7.644], [1.954, 1.959, 7.645], [5.872, 3.943, 9.008], [1.96, 3.943, 9.009], [1.995, 7.834, 9.044], [5.837, 7.834, 9.043], [-0.005, 0.158, 10.346], [3.915, 3.853, 10.355], [-0.006, 4.094, 10.473], [3.916, 7.755, 10.504], [-0.009, 2.05, 11.744], [3.914, 1.934, 11.771], [3.912, 5.709, 11.806], [7.834, 6.766, 12.381], [7.834, 4.257, 12.8], [5.985, 1.824, 13.233], [1.84, 1.827, 13.232], [1.898, 5.493, 13.293], [5.929, 5.494, 13.295], [3.911, 2.094, 14.14], [6.395, 7.577, 14.18], [1.433, 7.578, 14.179], [3.913, 5.267, 14.241], [3.916, 7.601, 14.652], [7.833, 1.814, 14.642], [1.816, 3.672, 14.689], [6.007, 3.67, 14.686], [7.834, 5.523, 14.908], [5.674, 1.495, 16.072], [2.153, 1.494, 16.07], [5.676, 5.825, 16.155], [2.153, 5.829, 16.151], [3.912, 3.645, 16.151], [7.835, 7.618, 16.257], [7.831, 3.59, 16.341], [3.916, 7.59, 17.034], [5.84, 3.648, 17.748], [1.978, 3.651, 17.749], [7.834, 5.623, 17.751], [7.839, 1.686, 17.849], [3.905, 1.874, 18.021], [3.91, 5.425, 18.008], [1.788, 7.611, 18.04], [6.048, 7.604, 18.035], [7.83, 3.674, 19.48], [7.835, 7.578, 19.683], [3.915, 3.662, 19.684], [3.912, 7.598, 19.68], [5.886, 5.611, 19.54], [5.889, 1.735, 19.56], [1.936, 5.608, 19.533], [1.936, 1.734, 19.588], [7.836, 5.574, 21.249], [7.82, 1.761, 21.26], [3.9, 5.648, 21.273], [3.93, 1.696, 21.308], [1.895, 3.68, 21.247], [1.971, 7.597, 21.283], [5.924, 3.667, 21.254], [5.86, 7.629, 21.274], [5.884, 1.719, 22.964], [5.878, 5.636, 22.891], [1.942, 1.72, 22.892], [1.942, 5.625, 22.891], [3.938, 3.669, 22.924], [3.932, 7.603, 22.965], [7.814, 3.668, 22.999], [7.811, 7.604, 22.92]]}}, {"contact_face": "(100)", "contact_strains_percent": [-6.4, -6.4], "area_angstrom2": 76.9, "formula": "Ga20Ge45Ni53Si48Ta20", "electron_barrier_eV": 0.75, "hole_barrier_eV": 0.29, "interface_energy_J_per_m2": 0.44, "rough_electron_barriers_at_the_semiconductors_upper_and_lower_faces_from_the_field_in_its_middle_eV": [0.85, 0.64], "depth_of_the_deepest_atom_whose_bonding_differs_from_the_bulks_angstrom": 4.2, "k_mesh": [4, 4, 1], "largest_force_eV_per_angstrom": 0.068, "relaxation_settled": true, "thickest_mixed_layer_angstrom": 2.2, "contact_atoms": 93, "contact_atoms_over_3.6_angstrom_from_the_semiconductors": 51, "structure_from_the_learned_potential": {"lattice_angstrom": [[3.921, 7.841, 0.0], [-7.841, 3.921, 0.0], [-1.015, 3.742, 39.908]], "species": ["Ni", "Ni", "Ni", "Ni", "Ni", "Ni", "Ni", "Ni", "Ni", "Ni", "Ga", "Ga", "Ga", "Ga", "Ga", "Ta", "Ta", "Ta", "Ta", "Ta", "Ni", "Ni", "Ni", "Si", "Ni", "Si", "Ni", "Si", "Ge", "Ni", "Ni", "Ni", "Ge", "Ni", "Ge", "Ge", "Ge", "Ni", "Ni", "Ni", "Si", "Si", "Si", "Si", "Si", "Ge", "Ge", "Ge", "Ge", "Ge", "Si", "Si", "Si", "Si", "Si", "Ge", "Ge", "Ge", "Ge", "Ge", "Si", "Si", "Si", "Si", "Si", "Ge", "Ge", "Ge", "Ge", "Ge", "Si", "Si", "Si", "Si", "Si", "Ge", "Ge", "Ge", "Ge", "Ge", "Si", "Si", "Si", "Si", "Si", "Ge", "Ge", "Ge", "Ge", "Ge", "Si", "Si", "Si", "Si", "Si", "Ge", "Ge", "Ge", "Ge", "Ge", "Si", "Si", "Si", "Si", "Si", "Ge", "Ge", "Ge", "Ge", "Ge", "Si", "Ge", "Si", "Si", "Si", "Ge", "Ge", "Ni", "Ge", "Si", "Si", "Ni", "Ni", "Ge", "Si", "Si", "Si", "Ni", "Ni", "Si", "Ni", "Ni", "Ni", "Ni", "Ni", "Ni", "Ta", "Ta", "Ta", "Ta", "Ta", "Ga", "Ga", "Ga", "Ga", "Ga", "Ni", "Ni", "Ni", "Ni", "Ni", "Ni", "Ni", "Ni", "Ni", "Ni", "Ta", "Ta", "Ta", "Ta", "Ta", "Ga", "Ga", "Ga", "Ga", "Ga", "Ni", "Ni", "Ni", "Ni", "Ni", "Ni", "Ni", "Ni", "Ni", "Ni", "Ta", "Ta", "Ta", "Ta", "Ta", "Ga", "Ga", "Ga", "Ga", "Ga"], "cartesian_positions_angstrom": [[0.244, 9.01, -15.794], [-2.372, 9.395, -15.8], [-5.857, 4.639, -15.752], [2.741, 6.012, -15.745], [-3.088, 4.216, -15.76], [-0.113, 6.425, -15.68], [-0.458, 3.734, -15.691], [-5.537, 7.241, -15.65], [-2.742, 6.821, -15.664], [-0.741, 0.976, -15.66], [-4.721, 2.899, -14.598], [1.553, 7.597, -14.368], [-3.988, 8.398, -14.223], [0.738, 2.177, -14.126], [-1.561, 5.303, -14.048], [-2.127, 2.483, -14.059], [-3.384, 11.087, -13.997], [1.139, 4.921, -13.905], [-4.268, 5.597, -13.818], [-1.272, 8.114, -13.75], [-0.508, 3.553, -12.371], [-4.602, 3.073, -12.367], [0.735, 7.154, -12.211], [-6.159, 4.697, -12.121], [2.828, 5.646, -12.154], [2.904, 7.956, -12.112], [-5.939, 7.069, -12.043], [-2.698, 4.114, -11.964], [-3.59, 7.58, -11.803], [-2.573, 9.64, -11.581], [-1.641, 6.156, -11.488], [-2.186, 1.862, -11.405], [-0.467, 8.765, -11.137], [-4.214, 5.481, -10.95], [0.632, 5.178, -10.942], [0.054, 2.081, -10.449], [-4.088, 10.416, -10.057], [-1.463, 4.039, -10.002], [-3.942, 3.026, -9.985], [-6.254, 4.214, -9.93], [-2.576, 5.886, -9.201], [-1.82, 9.783, -9.17], [-2.207, 1.974, -9.047], [1.832, 5.837, -8.927], [-5.069, 5.862, -8.88], [-2.022, 7.817, -7.759], [-1.934, 3.958, -7.635], [1.854, 7.863, -7.621], [-5.802, 7.795, -7.612], [-5.85, 3.895, -7.566], [-0.097, 7.84, -6.264], [-3.881, 3.914, -6.239], [-3.877, 7.86, -6.228], [-0.039, 0.006, -6.263], [0.038, 3.907, -6.265], [-3.921, 1.96, -4.852], [-3.921, 5.881, -4.852], [-3.921, 9.802, -4.852], [0.0, 1.96, -4.852], [0.0, 5.881, -4.852], [1.96, 5.881, -3.465], [-1.96, 1.96, -3.465], [-1.96, 5.881, -3.465], [-1.96, 9.802, -3.465], [-5.881, 5.881, -3.465], [1.96, 7.841, -2.079], [-1.96, 3.921, -2.079], [-1.96, 7.841, -2.079], [-5.881, 3.921, -2.079], [1.96, 3.921, -2.079], [-3.921, 7.841, -0.693], [0.0, 0.0, -0.693], [0.0, 3.921, -0.693], [0.0, 7.841, -0.693], [-3.921, 3.921, -0.693], [-3.921, 9.802, 0.693], [0.0, 1.96, 0.693], [0.0, 5.881, 0.693], [-3.921, 1.96, 0.693], [-3.921, 5.881, 0.693], [-1.96, 5.881, 2.079], [-1.96, 9.802, 2.079], [-5.881, 5.881, 2.079], [1.96, 5.881, 2.079], [-1.96, 1.96, 2.079], [-1.96, 7.841, 3.465], [-5.881, 3.921, 3.465], [1.96, 3.921, 3.465], [1.96, 7.841, 3.465], [-1.96, 3.921, 3.465], [0.0, 3.921, 4.852], [0.0, 7.841, 4.852], [-3.921, 3.921, 4.852], [-3.921, 7.841, 4.852], [0.0, 0.0, 4.852], [-0.073, 5.878, 6.244], [-3.878, 1.968, 6.222], [-3.934, 5.87, 6.29], [-3.964, 9.808, 6.223], [0.089, 1.951, 6.245], [-1.966, 9.865, 7.547], [-1.869, 1.951, 7.584], [1.882, 5.888, 7.604], [-2.002, 5.84, 7.722], [-5.85, 5.799, 7.768], [-1.925, 7.93, 8.909], [2.018, 7.848, 8.981], [1.874, 3.945, 9.011], [-2.025, 3.82, 9.092], [-5.887, 3.794, 9.205], [0.034, 8.549, 10.133], [-3.93, 8.456, 10.199], [-0.043, 3.844, 10.468], [-3.916, 3.099, 10.543], [-4.019, 11.383, 10.601], [0.097, 1.804, 11.701], [-2.623, 5.122, 11.904], [-3.961, 9.746, 12.144], [0.272, 7.468, 12.217], [-3.658, 7.332, 12.229], [-0.179, 5.154, 12.446], [2.56, 8.076, 12.854], [-3.789, 3.328, 12.885], [-1.755, 9.629, 13.038], [-5.828, 6.605, 13.043], [-1.927, 2.266, 13.734], [2.124, 6.114, 13.75], [-1.836, 7.241, 13.778], [-3.898, 5.694, 13.87], [-5.589, 4.248, 13.988], [-1.696, 4.581, 14.121], [0.175, 8.782, 14.13], [0.301, 1.611, 14.17], [-4.352, 8.194, 14.2], [0.878, 4.269, 14.29], [-3.527, 10.709, 14.377], [-0.164, 6.215, 15.546], [-3.55, 3.501, 15.672], [2.616, 8.194, 15.746], [-2.409, 8.963, 15.838], [-5.683, 6.503, 15.867], [-0.696, 3.161, 15.901], [-2.901, 6.241, 15.928], [2.548, 5.404, 16.14], [-6.257, 3.87, 16.3], [0.147, 8.721, 16.432], [0.834, 4.29, 17.413], [-1.794, 4.715, 17.462], [-4.058, 7.782, 17.516], [0.378, 1.599, 17.527], [-2.184, 2.126, 17.61], [-3.855, 10.548, 17.641], [-1.405, 7.319, 17.615], [-4.45, 5.056, 17.595], [1.274, 6.935, 17.622], [-1.026, 10.282, 17.728], [-0.633, 3.172, 19.215], [-2.978, 6.237, 19.233], [2.456, 5.399, 19.209], [0.157, 8.599, 19.264], [-6.161, 3.979, 19.252], [-0.26, 5.849, 19.284], [-2.602, 8.993, 19.188], [2.855, 8.23, 19.198], [-3.372, 3.534, 19.311], [-5.745, 6.652, 19.126], [-1.818, 4.694, 20.946], [-4.158, 7.788, 20.87], [1.331, 7.024, 20.861], [-1.042, 10.167, 20.825], [0.485, 1.628, 20.886], [-2.173, 1.957, 20.894], [-4.55, 5.139, 20.902], [0.909, 4.278, 20.917], [-1.455, 7.446, 20.897], [-3.814, 10.536, 20.791], [-0.253, 5.906, 22.547], [-2.602, 9.029, 22.498], [2.874, 8.176, 22.506], [-3.396, 3.486, 22.533], [-5.742, 6.662, 22.53], [0.131, 8.616, 22.551], [-6.154, 3.884, 22.4], [-0.634, 3.128, 22.618], [-3.008, 6.248, 22.615], [2.503, 5.488, 22.499]]}, "structure_relaxed_in_r2scan": {"lattice_angstrom": [[3.921, 7.841, 0.0], [-7.841, 3.921, 0.0], [-1.029, 3.768, 39.931]], "species": ["Ni", "Ni", "Ni", "Ni", "Ni", "Ni", "Ni", "Ni", "Ni", "Ni", "Ga", "Ga", "Ga", "Ga", "Ga", "Ta", "Ta", "Ta", "Ta", "Ta", "Ni", "Ni", "Ni", "Si", "Ni", "Si", "Ni", "Si", "Ge", "Ni", "Ni", "Ni", "Ge", "Ni", "Ge", "Ge", "Ge", "Ni", "Ni", "Ni", "Si", "Si", "Si", "Si", "Si", "Ge", "Ge", "Ge", "Ge", "Ge", "Si", "Si", "Si", "Si", "Si", "Ge", "Ge", "Ge", "Ge", "Ge", "Si", "Si", "Si", "Si", "Si", "Ge", "Ge", "Ge", "Ge", "Ge", "Si", "Si", "Si", "Si", "Si", "Ge", "Ge", "Ge", "Ge", "Ge", "Si", "Si", "Si", "Si", "Si", "Ge", "Ge", "Ge", "Ge", "Ge", "Si", "Si", "Si", "Si", "Si", "Ge", "Ge", "Ge", "Ge", "Ge", "Si", "Si", "Si", "Si", "Si", "Ge", "Ge", "Ge", "Ge", "Ge", "Si", "Ge", "Si", "Si", "Si", "Ge", "Ge", "Ni", "Ge", "Si", "Si", "Ni", "Ni", "Ge", "Si", "Si", "Si", "Ni", "Ni", "Si", "Ni", "Ni", "Ni", "Ni", "Ni", "Ni", "Ta", "Ta", "Ta", "Ta", "Ta", "Ga", "Ga", "Ga", "Ga", "Ga", "Ni", "Ni", "Ni", "Ni", "Ni", "Ni", "Ni", "Ni", "Ni", "Ni", "Ta", "Ta", "Ta", "Ta", "Ta", "Ga", "Ga", "Ga", "Ga", "Ga", "Ni", "Ni", "Ni", "Ni", "Ni", "Ni", "Ni", "Ni", "Ni", "Ni", "Ta", "Ta", "Ta", "Ta", "Ta", "Ga", "Ga", "Ga", "Ga", "Ga"], "cartesian_positions_angstrom": [[0.256, 8.993, -15.789], [-2.368, 9.376, -15.793], [-5.822, 4.629, -15.783], [2.739, 5.975, -15.748], [-3.088, 4.183, -15.745], [-0.09, 6.388, -15.688], [-0.451, 3.706, -15.656], [-5.548, 7.251, -15.641], [-2.739, 6.791, -15.686], [-0.704, 0.934, -15.658], [-4.718, 2.875, -14.588], [1.582, 7.567, -14.368], [-3.966, 8.384, -14.217], [0.769, 2.166, -14.129], [-1.582, 5.275, -14.056], [-2.106, 2.436, -14.051], [-3.36, 11.085, -13.972], [1.142, 4.916, -13.872], [-4.288, 5.588, -13.823], [-1.239, 8.036, -13.8], [-0.51, 3.573, -12.409], [-4.637, 3.122, -12.365], [0.79, 7.194, -12.179], [-6.18, 4.729, -12.103], [2.867, 5.667, -12.168], [2.961, 7.985, -12.074], [-5.953, 7.063, -11.975], [-2.692, 4.089, -11.957], [-3.598, 7.58, -11.796], [-2.531, 9.575, -11.506], [-1.626, 6.146, -11.551], [-2.14, 1.88, -11.387], [-0.412, 8.81, -11.206], [-4.169, 5.49, -10.918], [0.624, 5.19, -10.952], [0.06, 2.135, -10.388], [-4.078, 10.412, -10.061], [-1.475, 4.059, -10.007], [-3.956, 2.986, -10.02], [-6.257, 4.224, -9.923], [-2.548, 5.899, -9.195], [-1.811, 9.798, -9.134], [-2.221, 2.008, -9.015], [1.839, 5.817, -8.932], [-5.089, 5.865, -8.874], [-2.021, 7.821, -7.755], [-1.947, 3.99, -7.617], [1.849, 7.87, -7.642], [-5.812, 7.781, -7.605], [-5.86, 3.912, -7.55], [-0.089, 7.84, -6.259], [-3.886, 3.919, -6.222], [-3.884, 7.859, -6.223], [-0.056, 0.004, -6.259], [0.03, 3.911, -6.253], [-3.921, 1.96, -4.852], [-3.921, 5.881, -4.852], [-3.921, 9.802, -4.852], [0.0, 1.96, -4.852], [0.0, 5.881, -4.852], [1.96, 5.881, -3.465], [-1.96, 1.96, -3.465], [-1.96, 5.881, -3.465], [-1.96, 9.802, -3.465], [-5.881, 5.881, -3.465], [1.96, 7.841, -2.079], [-1.96, 3.921, -2.079], [-1.96, 7.841, -2.079], [-5.881, 3.921, -2.079], [1.96, 3.921, -2.079], [-3.921, 7.841, -0.693], [0.0, 0.0, -0.693], [0.0, 3.921, -0.693], [0.0, 7.841, -0.693], [-3.921, 3.921, -0.693], [-3.921, 9.802, 0.693], [0.0, 1.96, 0.693], [0.0, 5.881, 0.693], [-3.921, 1.96, 0.693], [-3.921, 5.881, 0.693], [-1.96, 5.881, 2.079], [-1.96, 9.802, 2.079], [-5.881, 5.881, 2.079], [1.96, 5.881, 2.079], [-1.96, 1.96, 2.079], [-1.96, 7.841, 3.465], [-5.881, 3.921, 3.465], [1.96, 3.921, 3.465], [1.96, 7.841, 3.465], [-1.96, 3.921, 3.465], [0.0, 3.921, 4.852], [0.0, 7.841, 4.852], [-3.921, 3.921, 4.852], [-3.921, 7.841, 4.852], [0.0, 0.0, 4.852], [-0.068, 5.878, 6.236], [-3.879, 1.97, 6.223], [-3.939, 5.875, 6.279], [-3.961, 9.807, 6.222], [0.084, 1.955, 6.24], [-1.964, 9.863, 7.537], [-1.869, 1.953, 7.572], [1.884, 5.891, 7.589], [-2.002, 5.844, 7.696], [-5.856, 5.815, 7.756], [-1.923, 7.926, 8.902], [2.014, 7.846, 8.964], [1.868, 3.96, 9.015], [-2.033, 3.834, 9.073], [-5.878, 3.803, 9.184], [0.032, 8.544, 10.122], [-3.923, 8.426, 10.198], [-0.056, 3.846, 10.472], [-3.915, 3.094, 10.515], [-4.015, 11.395, 10.552], [0.075, 1.794, 11.688], [-2.628, 5.119, 11.872], [-3.964, 9.784, 12.124], [0.263, 7.496, 12.216], [-3.643, 7.322, 12.231], [-0.171, 5.182, 12.457], [2.54, 8.059, 12.891], [-3.791, 3.325, 12.868], [-1.756, 9.652, 13.019], [-5.823, 6.596, 13.042], [-1.94, 2.274, 13.701], [2.124, 6.074, 13.738], [-1.853, 7.296, 13.781], [-3.897, 5.662, 13.841], [-5.605, 4.221, 14.001], [-1.681, 4.586, 14.105], [0.166, 8.784, 14.154], [0.294, 1.636, 14.107], [-4.345, 8.147, 14.227], [0.875, 4.243, 14.269], [-3.537, 10.684, 14.379], [-0.147, 6.229, 15.54], [-3.552, 3.481, 15.666], [2.625, 8.208, 15.741], [-2.385, 8.938, 15.793], [-5.686, 6.467, 15.854], [-0.694, 3.167, 15.884], [-2.891, 6.209, 15.905], [2.529, 5.405, 16.122], [-6.245, 3.856, 16.295], [0.154, 8.718, 16.463], [0.85, 4.265, 17.403], [-1.784, 4.712, 17.469], [-4.055, 7.768, 17.458], [0.337, 1.58, 17.499], [-2.173, 2.131, 17.622], [-3.874, 10.555, 17.597], [-1.429, 7.336, 17.603], [-4.448, 5.051, 17.596], [1.287, 6.932, 17.638], [-1.026, 10.291, 17.746], [-0.62, 3.174, 19.247], [-2.988, 6.236, 19.241], [2.47, 5.387, 19.205], [0.153, 8.598, 19.276], [-6.18, 3.986, 19.244], [-0.258, 5.838, 19.243], [-2.615, 8.999, 19.192], [2.853, 8.226, 19.202], [-3.361, 3.538, 19.305], [-5.748, 6.646, 19.106], [-1.823, 4.71, 20.964], [-4.18, 7.782, 20.889], [1.335, 7.0, 20.84], [-1.056, 10.203, 20.807], [0.505, 1.601, 20.916], [-2.182, 1.956, 20.894], [-4.577, 5.099, 20.909], [0.922, 4.308, 20.949], [-1.438, 7.418, 20.876], [-3.812, 10.552, 20.814], [-0.254, 5.926, 22.559], [-2.596, 9.009, 22.505], [2.864, 8.175, 22.52], [-3.394, 3.483, 22.545], [-5.742, 6.658, 22.542], [0.129, 8.619, 22.541], [-6.156, 3.874, 22.446], [-0.629, 3.126, 22.64], [-3.015, 6.242, 22.647], [2.511, 5.495, 22.525]]}}], "notes_on_the_results": {"notes": ["in all of its cells the two crystals have mixed, so the interface isn't abrupt: the barrier there is that of the mixed layer found, and not of the contact's own crystal and face, and the interface energy includes the heat of that reaction, as far as this thin cell and short search let it go", "the search could add or remove atoms at the chemical potentials given, as if from a reservoir, and the interface energy includes what that gained; had the two crystals been their only source, with pure elements left over, the same cells would give 1.06 J/m², or less if those elements reacted in turn"]}, "run_times": ["structure search with the learned potential PET-MAD, 5 runs (152 to 229 atoms): 710 to 991 s each on 16 vCPUs (AMD EPYC, Intel Xeon).", "r²SCAN relaxation in our DFT code, 2 runs (152 to 186 atoms): 202 to 582 s each on 16 vCPUs (AMD EPYC, Intel Xeon).", "r²SCAN single point in our DFT code (152 atoms): 1,414 s on 16 vCPUs (AMD EPYC).", "r²SCAN single point in our DFT code (186 atoms): 285 s on 60 vCPUs (AMD EPYC)."]}